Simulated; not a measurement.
{"material": "amorphous Si₂₃Se₇₇", "family": "selector and phase-change alloys", "design": {"base": "Se", "second": "Si", "second_percent": 23, "third": null, "third_percent": 0, "fourth": null, "fourth_percent": 0}, "nominal_atomic_percent": {"Se": 77.0, "Si": 23.0}, "method": "A learned potential (a NEP) cooled 6 melts of about 100 atoms (starting temperature 1200 K) at 0.7 K/ps, under 0.3 GPa, and another, PET-MAD, annealed them. r²SCAN+rVV10 then relaxed each glass's atoms and volume at 0 K. The melts were cooled under a load, which was chosen to bring six trial glasses near their measured densities. So fast a quench leaves more disorder than a real glass has, and the composition may really crystallise or unmix. VASP then calculated the cells in r²SCAN+rVV10 at one k-point, without spin. A cell counts as relaxed if no force is over 0.15 eV/Å. A learned potential proposes how the ions follow a strain or a field, and directions in which it slides are pinned. That can leave one cell's modulus a fifth too high. The moduli are Voigt's averages, an upper bound. Neighbours are counted within 0.4 Å of the sum of their covalent radii but not across four-membered rings, and their means are over the atoms. The mean bond length averages each kind of bond's median. The formation energy is from the elements' crystals and molecules, whose runs had their own cutoff and k-meshes, with no correction. The electrons' responses are plain r²SCAN's. The spectrum is of independent electrons on a finer mesh, with the empty bands raised by HSE06's shift. Tauc's line is fitted where α is 100,000 to 400,000 per cm. The index is at 1550 nm, from that spectrum alone. The index leaves out the defects' absorption, below the Tauc gap or under 0.25 eV in r²SCAN. A nearly gapless cell's index can be a fifth from the others'.", "check_against_measurements": {"summary": "Against measurements on chalcogenide films and glasses, this method's mean error, and its root-mean-square error in a change, were: density 3% low and 4% (32 cases, and 1 with no value); Young's modulus 14% low and 20% (32 cases); index 7% high and 11% (18 cases); dielectric constant κ 4% high and 24% (8 cases, and 2 with no value); Tauc gap 22% low and 29% (27 cases). Over amorphous materials of all sorts, they were 1% high and 2% for 50 bond lengths, and 1% high and 13% for 53 coordination numbers. Between like materials the Tauc gap did no better than predicting no change. There were too few cases to judge dielectric constant κ. No formation energy or thermal conductivity was compared.", "properties": {"density": {"bar": "met", "least_change_taken_as_resolved": "10%"}, "Young's modulus": {"bar": "missed, with an error in a change of 20%, against a bar of 13% and 44% for predicting no change", "least_change_taken_as_resolved": "22%"}, "refractive index": {"bar": "missed, with an error in a change of 11%, against a bar of 3.5% and 22% for predicting no change", "least_change_taken_as_resolved": "13%"}, "mean bond length": {"bar": "missed, with an error in a change of 2.7% among films, against a bar of 2% and 22% for predicting no change", "least_change_taken_as_resolved": "4%"}, "mean coordination number": {"bar": "missed, with an error in a change of 13% (15% among films), against a bar of 10% and 69% for predicting no change", "least_change_taken_as_resolved": "17%"}}, "failed": {"Tauc gap, between like materials": "an error in a change of 29%, against a bar of 9% and 24% for predicting no change"}}, "remarks": ["Tauc's line is fitted to the cells' mean r²SCAN spectrum of independent electrons, raised by that much, where α is 100,000 to 400,000 cm⁻¹."], "density_g_per_cm3": {"mean": 3.573, "standard_error": 0.03, "cells": 6}, "youngs_modulus_gpa": {"mean": 11.114, "standard_error": 1.575, "cells": 6}, "refractive_index": {"mean": 2.257, "standard_error": 0.017, "cells": 4}, "static_dielectric_constant": {"mean": 6.434, "standard_error": 0.301, "cells": 3}, "tauc_gap_ev": {"mean": 1.865, "standard_error": 0.033, "cells": 4}, "mean_coordination": {"mean": 2.463, "standard_error": 0.006, "cells": 6}, "mean_bond_length_angstrom": {"mean": 2.306, "standard_error": 0.001, "cells": 6}, "formation_energy_ev_per_atom": {"mean": -0.253, "standard_error": 0.003, "cells": 6}, "reuss_lower_bound_on_youngs_modulus_gpa": 8.435, "neighbours": {"Se": {"Se": {"number": 0.805, "median_distance_angstrom": 2.363}, "Si": {"number": 1.197, "median_distance_angstrom": 2.288}}, "Si": {"Se": {"number": 4.007, "median_distance_angstrom": 2.288}}}, "spectrum": {"note": "Near and below the gap it includes the defect states that so fast a quench leaves.", "photon_energy_ev": [0.9, 1.4, 1.9, 2.4, 2.9, 3.4, 3.9, 4.4, 4.9], "epsilon_2": [0.809, 0.166, 0.087, 0.608, 1.908, 3.191, 4.047, 4.59, 4.756]}, "notes_on_the_results": {"remarks": ["Cell 3 gave no response to a field. Its gap in r²SCAN is under 0.25 eV, which is too narrow for a finite field.", "HSE06's highest filled and lowest empty levels at Γ, which may be a defect's, lie 2.19, 2.06, 0.09, 2.30 eV apart in the cells. It puts the six levels on each side of the gap 0.64 eV further apart, on average, than r²SCAN does.", "The cells' own indices are 2.281, 2.257, 2.280, 2.209, and those cells' mean density is 3.617 g/cm³."]}, "run_times": ["melt and quench on a learned NEP in LAMMPS, and an anneal on PET-MAD-S 1.6, 6 runs (100 atoms): 807 to 1,463 s each on 4 vCPUs (AMD EPYC, Intel Xeon).", "r²SCAN+rVV10 relaxation in VASP, 6 runs (100 atoms): 334 to 3,204 s each on 16 vCPUs (AMD EPYC, Intel Xeon).", "r²SCAN response to a field in VASP, 3 runs (100 atoms): 974 to 1,850 s each on 16 vCPUs (AMD EPYC, Intel Xeon).", "r²SCAN+rVV10 force constants in VASP, 3 runs (100 atoms): 465 to 1,507 s each on 16 vCPUs (AMD EPYC, Intel Xeon).", "r²SCAN+rVV10 elastic constants in VASP, 6 runs (100 atoms): 749 to 1,582 s each on 16 vCPUs (AMD EPYC, Intel Xeon).", "HSE06 levels in VASP, 4 runs (100 atoms): 187 to 1,232 s each on 16 vCPUs (AMD EPYC, Intel Xeon).", "r²SCAN optical spectrum in VASP, 4 runs (100 atoms): 651 to 843 s each on 16 vCPUs (AMD EPYC, Intel Xeon).", "r²SCAN response to a field in VASP, with no result: 358 s on 16 vCPUs (Intel Xeon)."]}